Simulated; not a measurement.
{"formula": "CaMnFeP2", "space_group": "I-4m2", "property": "magnetic moments under pressure", "method": {"name": "r²SCAN, from cells of slightly less and more volume with the shape and atoms relaxed, at 0 K", "program": "dft", "known_error": "In our tests of r²SCAN on three strongly magnetic metals, the net moment's fall with pressure was within 12% of the measured one in two of them, but three times too small in YFe₂, and in 29 crystals whose d ln m/d ln V was 1 or more, another meta-GGA found no magnetic order in half, and typically differed by a factor of two in the rest."}, "notes": ["The remaining notes are on the crystal's structure and ground state.", "r²SCAN puts the magnetic metals Cr, Fe and Co too low in energy beside many of their compounds, so one that has been made can seem unstable, most of all where that element is among its competing phases.", "r²SCAN can give a metal moments that are too large, or that the real one lacks, and can choose the wrong order."], "caution": "The crystal's structure or ground state is in some doubt; see the notes after the results.", "values": {"log_moment_slope_with_log_volume": 0.92, "hydrostatic_bulk_modulus_GPa": 41.2}, "structure": {"cell": {"a": 3.873, "c": 11.173}, "sites": [["Ca", "2a", 0, 0, 0], ["Mn", "2c", 0, 0.5, 0.25], ["Fe", "2d", 0, 0.5, 0.75], ["P", "4e", 0, 0, 0.3636]], "relaxed_in": "r²SCAN", "starting_structure": "a calculated one from the Open Quantum Materials Database"}, "ground_state": {"method": "r²SCAN", "program": "dft", "energy_above_hull_meV_per_atom": 84, "magnetic_order": "ferrimagnetic", "kind_of_order_is_decided_in_this_method": false}, "notes_on_the_results": {"notes": ["With 2% less and more volume (steps of 0.02 in ln V), and the shape and atoms relaxed, in the same magnetic order, the pressure changes by +0.81 and −0.84 GPa, which is a bulk modulus of 41.2 GPa. Each 1% of volume changes a by 0.10% and c by 0.80%.", "The integral of the spin density's size, which is 1.28 μB per atom, changes by −1.96% when squeezed and by +1.74% when stretched, so d ln m/d ln V is 0.92. The net moment changes by +0.012 and −0.005 μB per formula unit.", "The remaining notes are on the crystal's structure and ground state.", "The magnetic order is undecided, since the lowest states are too close to rank with confidence."]}, "run_times": {"this_property": ["r²SCAN relaxation in a fixed cell, 5 runs (5 atoms, 972 k-points, spin-polarised): from 8 s (1 step) to 26 s (3 steps) on 16 vCPUs, summing to 71 s."]}}